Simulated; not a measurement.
{"material": "amorphous B₀.₇Sr₀.₃O₁.₃₅ on GaN", "family": "amorphous insulators on GaN and silicon carbide", "design": {"channel": "GaN", "host": "B", "guest": "Sr", "share": 0.3, "nitrogen": 0}, "what": "one periodic stack of amorphous B₀.₇Sr₀.₃O₁.₃₅ and GaN(0001), with two interfaces", "formula": "Ga120Sr16B38H18N120O82", "method": "Quenched from the melt with the learned potential PET-MAD, and partly relaxed in r²SCAN with the channel's inner planes held. The barriers use this stack's line-up, HSE06 edges for the channel, and dielectric-dependent PBE0 edges for the vibrating glass. The channel is two mirrored halves, whose backs are capped with hydrogen and face each other across a gap.", "check_against_measurements": {"summary": "Barriers for holes were compared with 18 photoemission values from three groups, mostly of simple oxides on GaN. A change of insulator within one group's values was 0.63 eV off, against 1.03 eV for predicting no change, but among the metal oxides alone it was hardly better than predicting no change. Barriers for electrons failed the same check (1.6 eV off, no better than no change), and oxynitrides, the interface's own dipole and the other properties are unchecked.", "properties": {"barrier for holes": {"bar": "missed, with an error in a change of 0.63 eV, where 0.5 was allowed and predicting no change gives 1.03", "least_change_taken_as_resolved": "0.65 eV"}}, "failed": {"barrier for electrons": "an error in a change of 1.63 eV, against a bar of 0.50 and 1.60 for predicting no change"}}, "known_limit": "Against 12 measured cases on GaN and SiC, ten of this method's conduction edges were within about 0.8 eV, as often high as low. MgO's was about 3 eV too low, and that of an oxide of Al and Ti 1.5 eV too high. So a change in the barrier for electrons between insulators was no better than predicting none.", "caveats": ["By our own rule, a cell is partly crystallised if its cations' strongest Bragg peak is over half a perfect crystal's. Glassy ones have 0.15 to 0.4 of it, and some lie between.", "The hybrid's gaps of these glasses can miss those of real films by about 2 eV either way. Silica's is 9.9 eV against a measured 8.9 (Afanas'ev and Stesmans, 2000), and MgO's barriers on GaN are 2.3 eV for holes and 0.1 for electrons, against a measured 1.2 and 2.8 (Supardan and colleagues, 2019)."], "quench_ps": 13.8, "partly_crystallised": false, "strongest_bragg_peak_of_the_cations": 0.151, "barriers_ev": {"electrons": 3.393, "holes": 1.383}, "r2scan_gap_at_one_k_point_ev": 0.936, "largest_force_left_ev_angstrom": 0.152, "structure_from_learned_potential": {"lattice_angstrom": [[9.567, 5.524, 0.0], [-9.567, 5.524, 0.0], [0.0, 0.0, 50.625]], "sites_fractional": [["Ga", 0.0006, 0.4994, 0.5561], ["Ga", 0.1657, 0.8326, 0.5472], ["Ga", 0.993, 0.9956, 0.5542], ["Ga", 0.1649, 0.3272, 0.5556], ["Ga", 0.3298, 0.6678, 0.556], ["Ga", 0.3281, 0.1681, 0.5542], ["Ga", 0.5049, 0.5009, 0.5529], ["Ga", 0.6584, 0.8225, 0.5543], ["Ga", 0.5043, 0.0034, 0.5552], ["Ga", 0.6624, 0.3355, 0.5549], ["Ga", 0.8355, 0.6701, 0.5562], ["Ga", 0.8249, 0.1622, 0.5545], ["N", 0.1644, 0.6648, 0.5408], ["N", 0.3348, 0.0018, 0.5428], ["N", 0.1597, 0.161, 0.541], ["N", 0.3326, 0.5003, 0.5437], ["N", 0.4951, 0.8325, 0.5421], ["N", 0.4944, 0.3306, 0.5409], ["N", 0.6702, 0.6651, 0.5404], ["N", 0.8245, 0.9942, 0.5419], ["N", 0.6643, 0.1711, 0.5412], ["N", 0.8347, 0.5018, 0.5434], ["N", 0.0, 0.8334, 0.5406], ["N", 0.998, 0.3302, 0.5434], ["Ga", 0.1664, 0.6644, 0.5022], ["Ga", 0.3358, 0.0023, 0.5026], ["Ga", 0.1655, 0.166, 0.5029], ["Ga", 0.3331, 0.4999, 0.5038], ["Ga", 0.4994, 0.8331, 0.5035], ["Ga", 0.4998, 0.3332, 0.5027], ["Ga", 0.6677, 0.6669, 0.5026], ["Ga", 0.8317, 0.9991, 0.5033], ["Ga", 0.6668, 0.1678, 0.503], ["Ga", 0.8337, 0.5006, 0.504], ["Ga", 0.9979, 0.8332, 0.5021], ["Ga", 0.9997, 0.3326, 0.5039], ["N", 0.0, 0.5, 0.4903], ["N", 0.1667, 0.8333, 0.4903], ["N", 0.0, 0.0, 0.4903], ["N", 0.1667, 0.3333, 0.4903], ["N", 0.3333, 0.6667, 0.4903], ["N", 0.3333, 0.1667, 0.4903], ["N", 0.5, 0.5, 0.4903], ["N", 0.6667, 0.8333, 0.4903], ["N", 0.5, 0.0, 0.4903], ["N", 0.6667, 0.3333, 0.4903], ["N", 0.8333, 0.6667, 0.4903], ["N", 0.8333, 0.1667, 0.4903], ["Ga", 0.0, 0.5, 0.4516], ["Ga", 0.1667, 0.8333, 0.4516], ["Ga", 0.0, 0.0, 0.4516], ["Ga", 0.1667, 0.3333, 0.4516], ["Ga", 0.3333, 0.6667, 0.4516], ["Ga", 0.3333, 0.1667, 0.4516], ["Ga", 0.5, 0.5, 0.4516], ["Ga", 0.6667, 0.8333, 0.4516], ["Ga", 0.5, 0.0, 0.4516], ["Ga", 0.6667, 0.3333, 0.4516], ["Ga", 0.8333, 0.6667, 0.4516], ["Ga", 0.8333, 0.1667, 0.4516], ["N", 0.1667, 0.6667, 0.439], ["N", 0.3333, 1.0, 0.439], ["N", 0.1667, 0.1667, 0.439], ["N", 0.3333, 0.5, 0.439], ["N", 0.5, 0.8333, 0.439], ["N", 0.5, 0.3333, 0.439], ["N", 0.6667, 0.6667, 0.439], ["N", 0.8333, 1.0, 0.439], ["N", 0.6667, 0.1667, 0.439], ["N", 0.8333, 0.5, 0.439], ["N", 0.0, 0.8333, 0.439], ["N", 1.0, 0.3333, 0.439], ["Ga", 0.1667, 0.6667, 0.4003], ["Ga", 0.3333, 1.0, 0.4003], ["Ga", 0.1667, 0.1667, 0.4003], ["Ga", 0.3333, 0.5, 0.4003], ["Ga", 0.5, 0.8333, 0.4003], ["Ga", 0.5, 0.3333, 0.4003], ["Ga", 0.6667, 0.6667, 0.4003], ["Ga", 0.8333, 1.0, 0.4003], ["Ga", 0.6667, 0.1667, 0.4003], ["Ga", 0.8333, 0.5, 0.4003], ["Ga", 0.0, 0.8333, 0.4003], ["Ga", 1.0, 0.3333, 0.4003], ["N", 0.0, 0.5, 0.3877], ["N", 0.1667, 0.8333, 0.3877], ["N", 0.0, 0.0, 0.3877], ["N", 0.1667, 0.3333, 0.3877], ["N", 0.3333, 0.6667, 0.3877], ["N", 0.3333, 0.1667, 0.3877], ["N", 0.5, 0.5, 0.3877], ["N", 0.6667, 0.8333, 0.3877], ["N", 0.5, 0.0, 0.3877], ["N", 0.6667, 0.3333, 0.3877], ["N", 0.8333, 0.6667, 0.3877], ["N", 0.8333, 0.1667, 0.3877], ["Ga", 0.0, 0.5, 0.349], ["Ga", 0.1667, 0.8333, 0.349], ["Ga", 0.0, 0.0, 0.349], ["Ga", 0.1667, 0.3333, 0.349], ["Ga", 0.3333, 0.6667, 0.349], ["Ga", 0.3333, 0.1667, 0.349], ["Ga", 0.5, 0.5, 0.349], ["Ga", 0.6667, 0.8333, 0.349], ["Ga", 0.5, 0.0, 0.349], ["Ga", 0.6667, 0.3333, 0.349], ["Ga", 0.8333, 0.6667, 0.349], ["Ga", 0.8333, 0.1667, 0.349], ["N", 0.1667, 0.6667, 0.3364], ["N", 0.3333, 1.0, 0.3364], ["N", 0.1667, 0.1667, 0.3364], ["N", 0.3333, 0.5, 0.3364], ["N", 0.5, 0.8333, 0.3364], ["N", 0.5, 0.3333, 0.3364], ["N", 0.6667, 0.6667, 0.3364], ["N", 0.8333, 1.0, 0.3364], ["N", 0.6667, 0.1667, 0.3364], ["N", 0.8333, 0.5, 0.3364], ["N", 0.0, 0.8333, 0.3364], ["N", 1.0, 0.3333, 0.3364], ["H", 0.3333, 1.0, 0.3162], ["H", 0.1667, 0.1667, 0.3162], ["H", 0.3333, 0.5, 0.3162], ["H", 0.5, 0.8333, 0.3162], ["H", 0.6667, 0.6667, 0.3162], ["H", 0.6667, 0.1667, 0.3162], ["H", 0.8333, 0.5, 0.3162], ["H", 0.0, 0.8333, 0.3162], ["H", 1.0, 0.3333, 0.3162], ["Ga", 0.0009, 0.5044, 0.0004], ["Ga", 0.1701, 0.8287, 0.0016], ["Ga", 0.9987, 0.9969, 1.0], ["Ga", 0.1672, 0.3348, 0.9992], ["Ga", 0.3342, 0.6581, 1.0], ["Ga", 0.3362, 0.165, 0.0021], ["Ga", 0.4948, 0.4854, 0.9993], ["Ga", 0.672, 0.8296, 0.9998], ["Ga", 0.504, 0.9971, 0.9999], ["Ga", 0.6746, 0.3315, 0.9993], ["Ga", 0.8314, 0.6645, 0.0069], ["Ga", 0.8324, 0.1634, 0.9996], ["N", 0.1698, 0.6635, 0.0134], ["N", 0.3351, 0.9961, 0.0125], ["N", 0.1648, 0.1647, 0.0119], ["N", 0.3361, 0.4941, 0.0134], ["N", 0.5023, 0.8274, 0.0115], ["N", 0.5072, 0.3282, 0.0132], ["N", 0.6599, 0.6564, 0.0126], ["N", 0.8342, 0.9972, 0.0134], ["N", 0.6682, 0.1639, 0.0129], ["N", 0.8342, 0.4995, 0.0141], ["N", 0.0015, 0.8311, 0.0131], ["N", 0.9982, 0.3347, 0.0115], ["Ga", 0.1673, 0.6657, 0.0516], ["Ga", 0.3344, 0.9998, 0.0514], ["Ga", 0.1661, 0.1671, 0.051], ["Ga", 0.3337, 0.4991, 0.0513], ["Ga", 0.5002, 0.8324, 0.0507], ["Ga", 0.5019, 0.3335, 0.0514], ["Ga", 0.6635, 0.6652, 0.0518], ["Ga", 0.8334, 0.9999, 0.0514], ["Ga", 0.6671, 0.1664, 0.0511], ["Ga", 0.8332, 0.498, 0.0524], ["Ga", 0.0016, 0.8349, 0.0522], ["Ga", 0.9998, 0.3332, 0.0507], ["N", 0.0, 0.5, 0.0639], ["N", 0.1667, 0.8333, 0.0639], ["N", 0.0, 0.0, 0.0639], ["N", 0.1667, 0.3333, 0.0639], ["N", 0.3333, 0.6667, 0.0639], ["N", 0.3333, 0.1667, 0.0639], ["N", 0.5, 0.5, 0.0639], ["N", 0.6667, 0.8333, 0.0639], ["N", 0.5, 0.0, 0.0639], ["N", 0.6667, 0.3333, 0.0639], ["N", 0.8333, 0.6667, 0.0639], ["N", 0.8333, 0.1667, 0.0639], ["Ga", 0.0, 0.5, 0.1026], ["Ga", 0.1667, 0.8333, 0.1026], ["Ga", 0.0, 0.0, 0.1026], ["Ga", 0.1667, 0.3333, 0.1026], ["Ga", 0.3333, 0.6667, 0.1026], ["Ga", 0.3333, 0.1667, 0.1026], ["Ga", 0.5, 0.5, 0.1026], ["Ga", 0.6667, 0.8333, 0.1026], ["Ga", 0.5, 0.0, 0.1026], ["Ga", 0.6667, 0.3333, 0.1026], ["Ga", 0.8333, 0.6667, 0.1026], ["Ga", 0.8333, 0.1667, 0.1026], ["N", 0.1667, 0.6667, 0.1152], ["N", 0.3333, 1.0, 0.1152], ["N", 0.1667, 0.1667, 0.1152], ["N", 0.3333, 0.5, 0.1152], ["N", 0.5, 0.8333, 0.1152], ["N", 0.5, 0.3333, 0.1152], ["N", 0.6667, 0.6667, 0.1152], ["N", 0.8333, 1.0, 0.1152], ["N", 0.6667, 0.1667, 0.1152], ["N", 0.8333, 0.5, 0.1152], ["N", 0.0, 0.8333, 0.1152], ["N", 1.0, 0.3333, 0.1152], ["Ga", 0.1667, 0.6667, 0.1539], ["Ga", 0.3333, 1.0, 0.1539], ["Ga", 0.1667, 0.1667, 0.1539], ["Ga", 0.3333, 0.5, 0.1539], ["Ga", 0.5, 0.8333, 0.1539], ["Ga", 0.5, 0.3333, 0.1539], ["Ga", 0.6667, 0.6667, 0.1539], ["Ga", 0.8333, 1.0, 0.1539], ["Ga", 0.6667, 0.1667, 0.1539], ["Ga", 0.8333, 0.5, 0.1539], ["Ga", 0.0, 0.8333, 0.1539], ["Ga", 1.0, 0.3333, 0.1539], ["N", 0.0, 0.5, 0.1666], ["N", 0.1667, 0.8333, 0.1666], ["N", 0.0, 0.0, 0.1666], ["N", 0.1667, 0.3333, 0.1666], ["N", 0.3333, 0.6667, 0.1666], ["N", 0.3333, 0.1667, 0.1666], ["N", 0.5, 0.5, 0.1666], ["N", 0.6667, 0.8333, 0.1666], ["N", 0.5, 0.0, 0.1666], ["N", 0.6667, 0.3333, 0.1666], ["N", 0.8333, 0.6667, 0.1666], ["N", 0.8333, 0.1667, 0.1666], ["Ga", 0.0, 0.5, 0.2052], ["Ga", 0.1667, 0.8333, 0.2052], ["Ga", 0.0, 0.0, 0.2052], ["Ga", 0.1667, 0.3333, 0.2052], ["Ga", 0.3333, 0.6667, 0.2052], ["Ga", 0.3333, 0.1667, 0.2052], ["Ga", 0.5, 0.5, 0.2052], ["Ga", 0.6667, 0.8333, 0.2052], ["Ga", 0.5, 0.0, 0.2052], ["Ga", 0.6667, 0.3333, 0.2052], ["Ga", 0.8333, 0.6667, 0.2052], ["Ga", 0.8333, 0.1667, 0.2052], ["N", 0.1667, 0.6667, 0.2179], ["N", 0.3333, 1.0, 0.2179], ["N", 0.1667, 0.1667, 0.2179], ["N", 0.3333, 0.5, 0.2179], ["N", 0.5, 0.8333, 0.2179], ["N", 0.5, 0.3333, 0.2179], ["N", 0.6667, 0.6667, 0.2179], ["N", 0.8333, 1.0, 0.2179], ["N", 0.6667, 0.1667, 0.2179], ["N", 0.8333, 0.5, 0.2179], ["N", 0.0, 0.8333, 0.2179], ["N", 1.0, 0.3333, 0.2179], ["H", 0.3333, 1.0, 0.238], ["H", 0.1667, 0.1667, 0.238], ["H", 0.3333, 0.5, 0.238], ["H", 0.5, 0.8333, 0.238], ["H", 0.6667, 0.6667, 0.238], ["H", 0.6667, 0.1667, 0.238], ["H", 0.8333, 0.5, 0.238], ["H", 0.0, 0.8333, 0.238], ["H", 1.0, 0.3333, 0.238], ["O", 0.3403, 0.1787, 0.966], ["O", 0.0532, 0.7229, 0.6606], ["O", 0.8391, 0.3744, 0.8874], ["O", 0.8641, 0.8244, 0.7661], ["B", 0.4071, 0.9325, 0.9061], ["O", 0.5235, 0.6258, 0.6274], ["B", 0.8917, 0.8382, 0.6036], ["O", 0.2233, 0.5046, 0.9252], ["O", 0.4729, 0.4347, 0.9638], ["O", 0.9413, 0.6891, 0.7934], ["B", 0.8357, 0.4314, 0.9474], ["Sr", 0.4339, 0.8758, 0.7051], ["O", 0.9106, 0.3824, 0.932], ["O", 0.5564, 0.5147, 0.5896], ["B", 0.3718, 0.3793, 0.9071], ["Sr", 0.4537, 0.7985, 0.6302], ["B", 0.1659, 0.7569, 0.6457], ["O", 0.3641, 0.0344, 0.7855], ["B", 0.5632, 0.6364, 0.6028], ["O", 0.5946, 0.7533, 0.5879], ["O", 0.7876, 0.5089, 0.9311], ["O", 0.9765, 0.5641, 0.9655], ["B", 0.7953, 0.1206, 0.6937], ["O", 0.2374, 0.337, 0.8982], ["O", 0.1715, 0.1436, 0.8405], ["B", 0.1587, 0.6093, 0.6039], ["O", 0.2352, 0.255, 0.7489], ["B", 0.7364, 0.3804, 0.8301], ["O", 0.7114, 0.8072, 0.8627], ["O", 0.0538, 0.0787, 0.6664], ["Sr", 0.5891, 0.3104, 0.8979], ["O", 0.3973, 0.1408, 0.8709], ["B", 0.2904, 0.5955, 0.6867], ["O", 0.9231, 0.2172, 0.7444], ["O", 0.7509, 0.3865, 0.6858], ["O", 0.8478, 0.665, 0.8948], ["O", 0.7393, 0.3418, 0.9656], ["Sr", 0.9861, 0.203, 0.8269], ["O", 0.4261, 0.4468, 0.8236], ["O", 0.3713, 0.282, 0.926], ["O", 0.3093, 0.1733, 0.5904], ["B", 0.3981, 0.3056, 0.9532], ["B", 0.6555, 0.0796, 0.8168], ["O", 0.5786, 0.7435, 0.7922], ["O", 0.6345, 0.3432, 0.5902], ["B", 0.8479, 0.9184, 0.9542], ["O", 0.4665, 0.0537, 0.9234], ["O", 0.2191, 0.6483, 0.7], ["O", 0.1777, 0.3688, 0.9638], ["O", 0.7481, 0.0691, 0.8037], ["B", 0.619, 0.7094, 0.7106], ["Sr", 0.6947, 0.6208, 0.8135], ["B", 0.9611, 0.303, 0.7632], ["O", 0.7112, 0.4223, 0.8555], ["O", 0.7007, 0.0216, 0.7066], ["O", 0.8524, 0.1338, 0.9651], ["O", 0.5712, 0.095, 0.8308], ["B", 0.2227, 0.2136, 0.6022], ["B", 0.1556, 0.203, 0.7683], ["O", 0.0369, 0.5209, 0.5916], ["O", 0.5421, 0.3821, 0.6292], ["O", 0.5433, 0.1447, 0.6801], ["O", 0.1822, 0.1691, 0.6277], ["Sr", 0.9171, 0.0951, 0.6274], ["B", 0.9571, 0.874, 0.743], ["B", 0.1643, 0.3971, 0.9073], ["B", 0.2859, 0.0259, 0.8791], ["B", 0.793, 0.0753, 0.942], ["O", 0.9813, 0.9629, 0.9633], ["O", 0.7302, 0.8147, 0.966], ["O", 0.3076, 0.624, 0.9648], ["B", 0.8453, 0.8581, 0.8592], ["O", 0.8959, 0.764, 0.8521], ["O", 0.421, 0.6872, 0.6761], ["O", 0.9575, 0.5921, 0.8622], ["O", 0.6593, 0.0463, 0.6297], ["O", 0.2284, 0.4521, 0.6828], ["B", 0.0965, 0.0518, 0.8585], ["O", 0.5311, 0.999, 0.9648], ["O", 0.9978, 0.3847, 0.7827], ["O", 0.3338, 0.6971, 0.7998], ["O", 0.0419, 0.8172, 0.7506], ["O", 0.168, 0.2889, 0.5911], ["O", 0.491, 0.4836, 0.8991], ["B", 0.8808, 0.6254, 0.918], ["B", 0.3115, 0.443, 0.8279], ["B", 0.9036, 0.6753, 0.8696], ["O", 0.8561, 0.7133, 0.5912], ["O", 0.8628, 0.3782, 0.8368], ["O", 0.2877, 0.8787, 0.6443], ["B", 0.4236, 0.9948, 0.7695], ["O", 0.3031, 0.2199, 0.6691], ["Sr", 0.4336, 0.1269, 0.634], ["O", 0.1464, 0.9989, 0.8784], ["Sr", 0.1154, 0.2212, 0.7064], ["O", 0.7859, 0.1345, 0.59], ["O", 0.4526, 0.8452, 0.9052], ["B", 0.9529, 0.7667, 0.7729], ["O", 0.8624, 0.8496, 0.6289], ["O", 0.1588, 0.6363, 0.631], ["O", 0.4879, 0.9577, 0.7536], ["O", 0.9625, 0.967, 0.5896], ["O", 0.8265, 0.9774, 0.9313], ["O", 0.5282, 0.0179, 0.5913], ["O", 0.6699, 0.3791, 0.8089], ["Sr", 0.41, 0.1957, 0.8227], ["Sr", 0.082, 0.5865, 0.8109], ["B", 0.9298, 0.373, 0.9058], ["O", 0.1967, 0.4384, 0.832], ["B", 0.4552, 0.7203, 0.7954], ["O", 0.2884, 0.6739, 0.5915], ["B", 0.5647, 0.0486, 0.9403], ["O", 0.6938, 0.0927, 0.929], ["O", 0.0096, 0.7156, 0.9291], ["O", 0.0753, 0.1527, 0.7879], ["B", 0.051, 0.6943, 0.9538], ["Sr", 0.0085, 0.4907, 0.6753], ["O", 0.1542, 0.8113, 0.9652], ["O", 0.6729, 0.6639, 0.6942], ["Sr", 0.1831, 0.0018, 0.9319], ["O", 0.9489, 0.9982, 0.8596], ["B", 0.6474, 0.266, 0.6829], ["B", 0.2369, 0.4983, 0.9523], ["Sr", 0.5897, 0.7402, 0.9037], ["B", 0.1835, 0.1555, 0.6557], ["Sr", 0.9186, 0.8249, 0.6739], ["B", 0.5797, 0.4095, 0.6044], ["O", 0.9514, 0.9447, 0.7229], ["O", 0.2872, 0.9205, 0.8941], ["O", 0.8979, 0.2162, 0.6813], ["O", 0.0348, 0.352, 0.8967], ["B", 0.8531, 0.4424, 0.8623], ["Sr", 0.4628, 0.4811, 0.6647], ["B", 0.6589, 0.0691, 0.6036], ["Sr", 0.731, 0.9563, 0.7565], ["O", 0.5708, 0.7529, 0.7284]]}, "structure_after_r2scan": {"lattice_angstrom": [[9.567, 5.524, 0.0], [-9.567, 5.524, 0.0], [0.0, 0.0, 50.625]], "sites_fractional": [["Ga", 0.0014, 0.4999, 0.5559], ["Ga", 0.1665, 0.8325, 0.5476], ["Ga", 0.994, 0.9956, 0.5544], ["Ga", 0.1659, 0.3275, 0.5555], ["Ga", 0.3307, 0.6676, 0.5559], ["Ga", 0.3287, 0.1682, 0.5543], ["Ga", 0.5057, 0.5003, 0.5529], ["Ga", 0.6587, 0.8221, 0.5543], ["Ga", 0.5051, 0.0032, 0.5551], ["Ga", 0.6634, 0.3353, 0.5548], ["Ga", 0.8362, 0.6706, 0.556], ["Ga", 0.8258, 0.1616, 0.5548], ["N", 0.1655, 0.6651, 0.5406], ["N", 0.3356, 0.0021, 0.5428], ["N", 0.1604, 0.161, 0.5409], ["N", 0.3338, 0.5002, 0.5434], ["N", 0.4959, 0.8325, 0.542], ["N", 0.4953, 0.3306, 0.5408], ["N", 0.6704, 0.6647, 0.5403], ["N", 0.8253, 0.9939, 0.542], ["N", 0.6657, 0.1711, 0.5412], ["N", 0.8354, 0.5021, 0.5432], ["N", 0.001, 0.8337, 0.5406], ["N", 0.9985, 0.33, 0.5433], ["Ga", 0.1665, 0.6646, 0.5023], ["Ga", 0.3359, 0.0024, 0.5029], ["Ga", 0.1655, 0.1659, 0.503], ["Ga", 0.3333, 0.4999, 0.5039], ["Ga", 0.4995, 0.8331, 0.5035], ["Ga", 0.4998, 0.3332, 0.5028], ["Ga", 0.6677, 0.6669, 0.5026], ["Ga", 0.8318, 0.9991, 0.5035], ["Ga", 0.667, 0.1679, 0.5032], ["Ga", 0.8338, 0.5008, 0.5041], ["Ga", 0.9981, 0.8333, 0.5023], ["Ga", 0.9997, 0.3325, 0.5041], ["N", 0.0, 0.5, 0.4903], ["N", 0.1667, 0.8333, 0.4903], ["N", 0.0, 0.0, 0.4903], ["N", 0.1667, 0.3333, 0.4903], ["N", 0.3333, 0.6667, 0.4903], ["N", 0.3333, 0.1667, 0.4903], ["N", 0.5, 0.5, 0.4903], ["N", 0.6667, 0.8333, 0.4903], ["N", 0.5, 0.0, 0.4903], ["N", 0.6667, 0.3333, 0.4903], ["N", 0.8333, 0.6667, 0.4903], ["N", 0.8333, 0.1667, 0.4903], ["Ga", 0.0, 0.5, 0.4516], ["Ga", 0.1667, 0.8333, 0.4516], ["Ga", 0.0, 0.0, 0.4516], ["Ga", 0.1667, 0.3333, 0.4516], ["Ga", 0.3333, 0.6667, 0.4516], ["Ga", 0.3333, 0.1667, 0.4516], ["Ga", 0.5, 0.5, 0.4516], ["Ga", 0.6667, 0.8333, 0.4516], ["Ga", 0.5, 0.0, 0.4516], ["Ga", 0.6667, 0.3333, 0.4516], ["Ga", 0.8333, 0.6667, 0.4516], ["Ga", 0.8333, 0.1667, 0.4516], ["N", 0.1667, 0.6667, 0.439], ["N", 0.3333, 1.0, 0.439], ["N", 0.1667, 0.1667, 0.439], ["N", 0.3333, 0.5, 0.439], ["N", 0.5, 0.8333, 0.439], ["N", 0.5, 0.3333, 0.439], ["N", 0.6667, 0.6667, 0.439], ["N", 0.8333, 1.0, 0.439], ["N", 0.6667, 0.1667, 0.439], ["N", 0.8333, 0.5, 0.439], ["N", 0.0, 0.8333, 0.439], ["N", 1.0, 0.3333, 0.439], ["Ga", 0.1667, 0.6667, 0.4003], ["Ga", 0.3333, 1.0, 0.4003], ["Ga", 0.1667, 0.1667, 0.4003], ["Ga", 0.3333, 0.5, 0.4003], ["Ga", 0.5, 0.8333, 0.4003], ["Ga", 0.5, 0.3333, 0.4003], ["Ga", 0.6667, 0.6667, 0.4003], ["Ga", 0.8333, 1.0, 0.4003], ["Ga", 0.6667, 0.1667, 0.4003], ["Ga", 0.8333, 0.5, 0.4003], ["Ga", 0.0, 0.8333, 0.4003], ["Ga", 1.0, 0.3333, 0.4003], ["N", 0.0, 0.5, 0.3877], ["N", 0.1667, 0.8333, 0.3877], ["N", 0.0, 0.0, 0.3877], ["N", 0.1667, 0.3333, 0.3877], ["N", 0.3333, 0.6667, 0.3877], ["N", 0.3333, 0.1667, 0.3877], ["N", 0.5, 0.5, 0.3877], ["N", 0.6667, 0.8333, 0.3877], ["N", 0.5, 0.0, 0.3877], ["N", 0.6667, 0.3333, 0.3877], ["N", 0.8333, 0.6667, 0.3877], ["N", 0.8333, 0.1667, 0.3877], ["Ga", 0.0, 0.5, 0.349], ["Ga", 0.1667, 0.8333, 0.349], ["Ga", 0.0, 0.0, 0.349], ["Ga", 0.1667, 0.3333, 0.349], ["Ga", 0.3333, 0.6667, 0.349], ["Ga", 0.3333, 0.1667, 0.349], ["Ga", 0.5, 0.5, 0.349], ["Ga", 0.6667, 0.8333, 0.349], ["Ga", 0.5, 0.0, 0.349], ["Ga", 0.6667, 0.3333, 0.349], ["Ga", 0.8333, 0.6667, 0.349], ["Ga", 0.8333, 0.1667, 0.349], ["N", 0.1667, 0.6667, 0.3364], ["N", 0.3333, 1.0, 0.3364], ["N", 0.1667, 0.1667, 0.3364], ["N", 0.3333, 0.5, 0.3364], ["N", 0.5, 0.8333, 0.3364], ["N", 0.5, 0.3333, 0.3364], ["N", 0.6667, 0.6667, 0.3364], ["N", 0.8333, 1.0, 0.3364], ["N", 0.6667, 0.1667, 0.3364], ["N", 0.8333, 0.5, 0.3364], ["N", 0.0, 0.8333, 0.3364], ["N", 1.0, 0.3333, 0.3364], ["H", 0.3333, 1.0, 0.3162], ["H", 0.1667, 0.1667, 0.3162], ["H", 0.3333, 0.5, 0.3162], ["H", 0.5, 0.8333, 0.3162], ["H", 0.6667, 0.6667, 0.3162], ["H", 0.6667, 0.1667, 0.3162], ["H", 0.8333, 0.5, 0.3162], ["H", 0.0, 0.8333, 0.3162], ["H", 1.0, 0.3333, 0.3162], ["Ga", 0.0038, 0.5112, 0.9995], ["Ga", 0.1717, 0.8337, 0.0007], ["Ga", 0.0014, 0.0014, 0.9994], ["Ga", 0.1684, 0.3409, 0.9986], ["Ga", 0.3359, 0.6642, 1.0], ["Ga", 0.337, 0.1705, 0.0002], ["Ga", 0.4957, 0.4913, 0.9994], ["Ga", 0.6755, 0.8329, 0.0001], ["Ga", 0.5038, 0.0021, 0.9993], ["Ga", 0.6724, 0.3348, 0.9988], ["Ga", 0.832, 0.6681, 0.0055], ["Ga", 0.8328, 0.1655, 0.9996], ["N", 0.1721, 0.6694, 0.0135], ["N", 0.3354, 0.0022, 0.0122], ["N", 0.1668, 0.1703, 0.0114], ["N", 0.3363, 0.499, 0.0134], ["N", 0.5057, 0.8338, 0.0111], ["N", 0.5062, 0.3318, 0.0128], ["N", 0.6609, 0.6594, 0.0131], ["N", 0.8375, 0.002, 0.0134], ["N", 0.6686, 0.1681, 0.0124], ["N", 0.8343, 0.5019, 0.0132], ["N", 0.002, 0.8346, 0.0126], ["N", 0.9982, 0.3383, 0.0111], ["Ga", 0.1674, 0.6667, 0.0515], ["Ga", 0.3341, 0.0008, 0.051], ["Ga", 0.1666, 0.1679, 0.0505], ["Ga", 0.3336, 0.4996, 0.0513], ["Ga", 0.5006, 0.8333, 0.0505], ["Ga", 0.5014, 0.3334, 0.0511], ["Ga", 0.6639, 0.6652, 0.0518], ["Ga", 0.8341, 0.0007, 0.0514], ["Ga", 0.6669, 0.1669, 0.0509], ["Ga", 0.8331, 0.4985, 0.0518], ["Ga", 0.0015, 0.835, 0.0517], ["Ga", 0.9998, 0.3339, 0.0503], ["N", 0.0, 0.5, 0.0639], ["N", 0.1667, 0.8333, 0.0639], ["N", 0.0, 0.0, 0.0639], ["N", 0.1667, 0.3333, 0.0639], ["N", 0.3333, 0.6667, 0.0639], ["N", 0.3333, 0.1667, 0.0639], ["N", 0.5, 0.5, 0.0639], ["N", 0.6667, 0.8333, 0.0639], ["N", 0.5, 0.0, 0.0639], ["N", 0.6667, 0.3333, 0.0639], ["N", 0.8333, 0.6667, 0.0639], ["N", 0.8333, 0.1667, 0.0639], ["Ga", 0.0, 0.5, 0.1026], ["Ga", 0.1667, 0.8333, 0.1026], ["Ga", 0.0, 0.0, 0.1026], ["Ga", 0.1667, 0.3333, 0.1026], ["Ga", 0.3333, 0.6667, 0.1026], ["Ga", 0.3333, 0.1667, 0.1026], ["Ga", 0.5, 0.5, 0.1026], ["Ga", 0.6667, 0.8333, 0.1026], ["Ga", 0.5, 0.0, 0.1026], ["Ga", 0.6667, 0.3333, 0.1026], ["Ga", 0.8333, 0.6667, 0.1026], ["Ga", 0.8333, 0.1667, 0.1026], ["N", 0.1667, 0.6667, 0.1152], ["N", 0.3333, 1.0, 0.1152], ["N", 0.1667, 0.1667, 0.1152], ["N", 0.3333, 0.5, 0.1152], ["N", 0.5, 0.8333, 0.1152], ["N", 0.5, 0.3333, 0.1152], ["N", 0.6667, 0.6667, 0.1152], ["N", 0.8333, 1.0, 0.1152], ["N", 0.6667, 0.1667, 0.1152], ["N", 0.8333, 0.5, 0.1152], ["N", 0.0, 0.8333, 0.1152], ["N", 1.0, 0.3333, 0.1152], ["Ga", 0.1667, 0.6667, 0.1539], ["Ga", 0.3333, 1.0, 0.1539], ["Ga", 0.1667, 0.1667, 0.1539], ["Ga", 0.3333, 0.5, 0.1539], ["Ga", 0.5, 0.8333, 0.1539], ["Ga", 0.5, 0.3333, 0.1539], ["Ga", 0.6667, 0.6667, 0.1539], ["Ga", 0.8333, 1.0, 0.1539], ["Ga", 0.6667, 0.1667, 0.1539], ["Ga", 0.8333, 0.5, 0.1539], ["Ga", 0.0, 0.8333, 0.1539], ["Ga", 1.0, 0.3333, 0.1539], ["N", 0.0, 0.5, 0.1666], ["N", 0.1667, 0.8333, 0.1666], ["N", 0.0, 0.0, 0.1666], ["N", 0.1667, 0.3333, 0.1666], ["N", 0.3333, 0.6667, 0.1666], ["N", 0.3333, 0.1667, 0.1666], ["N", 0.5, 0.5, 0.1666], ["N", 0.6667, 0.8333, 0.1666], ["N", 0.5, 0.0, 0.1666], ["N", 0.6667, 0.3333, 0.1666], ["N", 0.8333, 0.6667, 0.1666], ["N", 0.8333, 0.1667, 0.1666], ["Ga", 0.0, 0.5, 0.2052], ["Ga", 0.1667, 0.8333, 0.2052], ["Ga", 0.0, 0.0, 0.2052], ["Ga", 0.1667, 0.3333, 0.2052], ["Ga", 0.3333, 0.6667, 0.2052], ["Ga", 0.3333, 0.1667, 0.2052], ["Ga", 0.5, 0.5, 0.2052], ["Ga", 0.6667, 0.8333, 0.2052], ["Ga", 0.5, 0.0, 0.2052], ["Ga", 0.6667, 0.3333, 0.2052], ["Ga", 0.8333, 0.6667, 0.2052], ["Ga", 0.8333, 0.1667, 0.2052], ["N", 0.1667, 0.6667, 0.2179], ["N", 0.3333, 1.0, 0.2179], ["N", 0.1667, 0.1667, 0.2179], ["N", 0.3333, 0.5, 0.2179], ["N", 0.5, 0.8333, 0.2179], ["N", 0.5, 0.3333, 0.2179], ["N", 0.6667, 0.6667, 0.2179], ["N", 0.8333, 1.0, 0.2179], ["N", 0.6667, 0.1667, 0.2179], ["N", 0.8333, 0.5, 0.2179], ["N", 0.0, 0.8333, 0.2179], ["N", 1.0, 0.3333, 0.2179], ["H", 0.3333, 1.0, 0.238], ["H", 0.1667, 0.1667, 0.238], ["H", 0.3333, 0.5, 0.238], ["H", 0.5, 0.8333, 0.238], ["H", 0.6667, 0.6667, 0.238], ["H", 0.6667, 0.1667, 0.238], ["H", 0.8333, 0.5, 0.238], ["H", 0.0, 0.8333, 0.238], ["H", 1.0, 0.3333, 0.238], ["O", 0.3391, 0.1963, 0.9641], ["O", 0.0543, 0.7136, 0.6617], ["O", 0.8261, 0.3945, 0.8826], ["O", 0.8362, 0.8091, 0.7646], ["B", 0.3988, 0.9556, 0.8977], ["O", 0.5203, 0.6222, 0.627], ["B", 0.893, 0.8399, 0.6036], ["O", 0.1854, 0.5214, 0.9271], ["O", 0.4738, 0.4521, 0.9638], ["O", 0.9298, 0.7016, 0.7949], ["B", 0.7929, 0.4137, 0.9425], ["Sr", 0.4448, 0.8891, 0.7043], ["O", 0.8607, 0.3602, 0.9275], ["O", 0.5573, 0.5128, 0.5894], ["B", 0.3656, 0.4161, 0.9082], ["Sr", 0.4531, 0.7961, 0.6302], ["B", 0.1657, 0.7518, 0.646], ["O", 0.3704, 0.0674, 0.7802], ["B", 0.5623, 0.6338, 0.6026], ["O", 0.5936, 0.7505, 0.5876], ["O", 0.7809, 0.523, 0.93], ["O", 0.992, 0.5749, 0.9656], ["B", 0.8145, 0.1376, 0.6917], ["O", 0.2296, 0.3718, 0.9004], ["O", 0.1736, 0.182, 0.834], ["B", 0.1601, 0.6089, 0.6039], ["O", 0.2158, 0.2221, 0.7513], ["B", 0.7378, 0.4251, 0.8264], ["O", 0.7343, 0.8172, 0.8541], ["O", 0.061, 0.0712, 0.6664], ["Sr", 0.59, 0.3756, 0.8916], ["O", 0.4087, 0.1958, 0.8666], ["B", 0.3027, 0.6045, 0.6879], ["O", 0.9748, 0.2876, 0.7361], ["O", 0.7534, 0.3677, 0.6907], ["O", 0.8573, 0.6785, 0.8937], ["O", 0.7109, 0.3455, 0.9632], ["Sr", 0.9818, 0.2319, 0.8195], ["O", 0.4275, 0.4857, 0.8228], ["O", 0.3753, 0.3145, 0.9247], ["O", 0.3115, 0.1755, 0.5904], ["B", 0.3988, 0.3262, 0.9521], ["B", 0.6501, 0.1144, 0.813], ["O", 0.5747, 0.7857, 0.7901], ["O", 0.636, 0.3422, 0.59], ["B", 0.8534, 0.924, 0.9544], ["O", 0.4434, 0.0454, 0.9207], ["O", 0.2338, 0.6596, 0.7013], ["O", 0.1734, 0.3824, 0.9635], ["O", 0.7434, 0.1073, 0.7995], ["B", 0.6259, 0.7238, 0.7094], ["Sr", 0.6864, 0.659, 0.8108], ["B", 0.9981, 0.351, 0.7577], ["O", 0.7265, 0.4821, 0.8512], ["O", 0.719, 0.0534, 0.7067], ["O", 0.82, 0.1257, 0.9646], ["O", 0.5627, 0.1242, 0.8271], ["B", 0.2251, 0.2161, 0.6023], ["B", 0.1112, 0.1635, 0.7661], ["O", 0.0376, 0.5249, 0.5912], ["O", 0.5497, 0.3847, 0.6295], ["O", 0.5341, 0.1397, 0.6809], ["O", 0.1858, 0.1747, 0.6278], ["Sr", 0.9178, 0.096, 0.6287], ["B", 0.9364, 0.8666, 0.7425], ["B", 0.1455, 0.422, 0.9079], ["B", 0.2939, 0.084, 0.8748], ["B", 0.7654, 0.0569, 0.9421], ["O", 0.9904, 0.9841, 0.9623], ["O", 0.7473, 0.8167, 0.9679], ["O", 0.3103, 0.6379, 0.9647], ["B", 0.8729, 0.8887, 0.8551], ["O", 0.9492, 0.8169, 0.855], ["O", 0.4309, 0.6944, 0.676], ["O", 0.9752, 0.6182, 0.8607], ["O", 0.6571, 0.0456, 0.6299], ["O", 0.2409, 0.4601, 0.6848], ["B", 0.1041, 0.1007, 0.854], ["O", 0.4936, 0.007, 0.964], ["O", 0.0194, 0.4081, 0.7802], ["O", 0.33, 0.7419, 0.7965], ["O", 0.0238, 0.8141, 0.7508], ["O", 0.1706, 0.2913, 0.5909], ["O", 0.4803, 0.526, 0.8993], ["B", 0.8853, 0.6374, 0.9173], ["B", 0.31, 0.4765, 0.8265], ["B", 0.9302, 0.7071, 0.8695], ["O", 0.856, 0.7153, 0.5908], ["O", 0.8578, 0.4112, 0.8326], ["O", 0.2839, 0.8766, 0.6434], ["B", 0.4326, 0.0231, 0.766], ["O", 0.3088, 0.2227, 0.6688], ["Sr", 0.4379, 0.1281, 0.6344], ["O", 0.1603, 0.0699, 0.8761], ["Sr", 0.1323, 0.2254, 0.7056], ["O", 0.7863, 0.1313, 0.5902], ["O", 0.4419, 0.8697, 0.8916], ["B", 0.9341, 0.7656, 0.7729], ["O", 0.8616, 0.8492, 0.6289], ["O", 0.1615, 0.6334, 0.6309], ["O", 0.4983, 0.9813, 0.7515], ["O", 0.9668, 0.9695, 0.5898], ["O", 0.8161, 0.9719, 0.9317], ["O", 0.5287, 0.0174, 0.5911], ["O", 0.6618, 0.4131, 0.8059], ["Sr", 0.4118, 0.2295, 0.8164], ["Sr", 0.0869, 0.6167, 0.8092], ["B", 0.9052, 0.3793, 0.9017], ["O", 0.193, 0.469, 0.8294], ["B", 0.4518, 0.7647, 0.7929], ["O", 0.2895, 0.6731, 0.5912], ["B", 0.5334, 0.0364, 0.9388], ["O", 0.6559, 0.0515, 0.9284], ["O", 0.0141, 0.7196, 0.9285], ["O", 0.0034, 0.11, 0.7806], ["B", 0.0574, 0.7016, 0.9538], ["Sr", 0.0144, 0.4907, 0.6814], ["O", 0.1563, 0.8254, 0.9644], ["O", 0.6762, 0.6705, 0.6938], ["Sr", 0.1917, 0.0176, 0.9299], ["O", 0.9546, 0.0334, 0.8541], ["B", 0.6436, 0.254, 0.6863], ["B", 0.2256, 0.5133, 0.9527], ["Sr", 0.5942, 0.7836, 0.8934], ["B", 0.1887, 0.1544, 0.6555], ["Sr", 0.9218, 0.8214, 0.6734], ["B", 0.5833, 0.4097, 0.6045], ["O", 0.9374, 0.9445, 0.7231], ["O", 0.2879, 0.9658, 0.8862], ["O", 0.9145, 0.2176, 0.6767], ["O", 0.0218, 0.3752, 0.8945], ["B", 0.8572, 0.4767, 0.8583], ["Sr", 0.4684, 0.4837, 0.6649], ["B", 0.6587, 0.0678, 0.6038], ["Sr", 0.7402, 0.9798, 0.7555], ["O", 0.5828, 0.7771, 0.7263]]}, "definitions": "The barrier for holes is the channel's valence edge less the insulator's, and that for electrons is the insulator's conduction edge less the channel's. By our own rule, the glass's valence edge passes over one filled level for every 20 anions, which in oxides usually puts it 0.2 to 0.7 eV under the highest, and with nitrogen can put it further. Its conduction edge passes over up to as many empty levels that are spread over fewer than ten atoms.", "run_times": ["r²SCAN and HSE06 on the channel's crystal (4 atoms): 11 s on 16 vCPUs (Intel Xeon).", "melt, quench and vibrations of the glass with PET-MAD, 6 runs (122 atoms): 3,415 to 3,608 s each on 4 vCPUs (AMD EPYC).", "r²SCAN relaxation of the glass in the DFT code, 6 runs (122 atoms): 306 to 1,105 s each on 16 vCPUs (AMD EPYC, Intel Xeon).", "levels of the glass in the DFT code, once with HSE06 and twice with dielectric-dependent PBE0, 6 runs (122 atoms): 267 to 363 s each on 16 vCPUs (AMD EPYC).", "melt and quench of the insulator on the channel with PET-MAD, 10 runs (304 atoms): 1,252 to 2,907 s each on 16 vCPUs (AMD EPYC).", "r²SCAN relaxation of the stack in the DFT code, 10 runs (394 atoms): 636 to 1,874 s each on 16 vCPUs (Intel Xeon)."]}